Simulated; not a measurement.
{"material": "amorphous Si₇₆Al₂₄ oxynitride with 13% N", "family": "silicate glasses and oxynitrides", "design": {"base": "Si", "second": "Al", "second_percent": 24, "third": null, "third_percent": 0, "fourth": null, "fourth_percent": 0, "nitrogen": 13}, "nominal_atomic_percent": {"Al": 8.68, "N": 8.3, "O": 55.54, "Si": 27.48}, "method": "One cell of this glass, which learned potentials quenched from the melt and DFT then relaxed. One cell's values scatter about the glass's. Springs kept the hot anions from pairing. So fast a quench leaves more disorder than a real glass has, and the composition may really crystallise or unmix. VASP then calculated the cells in r²SCAN+rVV10 at one k-point, without spin. A cell counts as relaxed if no force is over 0.15 eV/Å. A learned potential proposes how the ions follow a strain or a field, and directions in which it slides are pinned. That can leave one cell's modulus a fifth too high. The moduli are Voigt's averages, an upper bound. Neighbours are counted within 1.32 times the cation's usual distance to its three nearest anions, and their means are over the cations. The mean bond length averages each kind of bond's median. The formation energy is from the elements' crystals and molecules, whose runs had their own cutoff and k-meshes, with no correction. The electrons' responses are plain r²SCAN's. The spectrum is of independent electrons on a finer mesh, with the empty bands raised by HSE06's shift. Tauc's line is fitted where α is 30,000 to 200,000 per cm, and no gap is given where it ends well below the cells' lowest transitions. The index is at 633 nm, from ε∞ in a finite field, with that spectrum's dispersion.", "check_against_measurements": {"summary": "Against measurements on dense films and bulk glasses of oxides and oxynitrides, this method's mean error, and its root-mean-square error in a change, were: density 1% low and 5% (45 cases); Young's modulus 18% low and 21% (29 cases); index 1% high and 3% (34 cases); dielectric constant κ 3% low and 37% (76 cases); Tauc gap 13% low and 23% (31 cases, and 1 with no value). Over amorphous materials of all sorts, they were 1% high and 2% for 50 bond lengths, and 1% high and 13% for 53 coordination numbers. No formation energy or thermal conductivity was compared.", "properties": {"density": {"bar": "met", "least_change_taken_as_resolved": "12%"}, "Young's modulus": {"bar": "missed, with an error in a change of 21% (23% among films), against a bar of 11% and 64% for predicting no change", "least_change_taken_as_resolved": "26%"}, "refractive index": {"bar": "missed, with an error in a change of 4.1% among films, against a bar of 3.5% and 19% for predicting no change", "least_change_taken_as_resolved": "7%"}, "dielectric constant κ": {"bar": "missed, with an error in a change of 37% (45% among films), against a bar of 15% and 90% for predicting no change", "least_change_taken_as_resolved": "57%"}, "Tauc gap": {"bar": "missed, with an error in a change of 23%, against a bar of 9% and 39% for predicting no change", "least_change_taken_as_resolved": "26%"}, "mean bond length": {"bar": "missed, with an error in a change of 2.7% among films, against a bar of 2% and 22% for predicting no change", "least_change_taken_as_resolved": "4%"}, "mean coordination number": {"bar": "missed, with an error in a change of 13% (15% among films), against a bar of 10% and 69% for predicting no change", "least_change_taken_as_resolved": "17%"}}}, "atoms_in_the_cell": {"Al": 8, "N": 8, "O": 54, "Si": 27}, "density_g_per_cm3": 2.471, "youngs_modulus_gpa": 87.201, "mean_coordination": 4.086, "mean_bond_length_angstrom": 1.676, "formation_energy_ev_per_atom": -2.713, "bulk_modulus_gpa": 54.1, "shear_modulus_gpa": 35.408, "failures": [], "structure_from_the_learned_potential": {"cubic_cell_side_angstrom": 10.961, "positions_angstrom": {"Al": [[9.198, 10.18, 9.412], [6.989, 1.765, 6.371], [2.613, 9.955, 6.289], [2.731, 5.607, 2.6], [3.1, 7.635, 0.146], [8.603, 9.725, 6.049], [0.017, 10.464, 7.256], [8.426, 0.879, 1.529]], "N": [[3.988, 6.284, 1.142], [5.234, 8.741, 2.766], [7.443, 10.85, 2.758], [6.884, 2.223, 4.588], [8.062, 2.887, 7.273], [7.825, 8.144, 5.604], [7.788, 4.167, 2.455], [8.583, 5.369, 5.972]], "O": [[8.876, 8.652, 10.229], [2.204, 8.738, 1.314], [5.571, 10.638, 9.207], [10.209, 10.036, 5.343], [1.472, 0.411, 6.467], [5.483, 3.194, 2.55], [3.563, 10.846, 0.101], [5.736, 4.099, 0.207], [3.59, 10.315, 7.616], [5.914, 9.552, 6.782], [5.623, 6.189, 9.866], [0.099, 10.618, 9.335], [3.386, 9.355, 4.89], [3.438, 4.75, 9.967], [10.474, 1.494, 7.204], [5.32, 0.022, 4.283], [0.858, 4.583, 10.223], [10.361, 7.342, 5.302], [2.127, 4.055, 3.092], [8.663, 6.375, 0.916], [9.433, 1.878, 2.535], [0.858, 8.775, 3.636], [6.763, 7.534, 8.05], [5.911, 4.747, 4.731], [1.305, 6.529, 2.246], [4.354, 8.542, 10.398], [9.868, 3.243, 9.127], [0.726, 2.405, 4.827], [7.301, 2.013, 0.769], [5.548, 1.186, 7.097], [1.951, 6.95, 10.059], [6.086, 5.034, 7.35], [1.135, 8.968, 6.467], [7.995, 5.246, 8.754], [3.248, 10.709, 2.699], [1.093, 10.945, 1.027], [10.44, 4.186, 3.384], [7.674, 0.193, 5.598], [8.566, 0.82, 8.921], [7.821, 8.527, 1.695], [3.898, 6.431, 3.639], [10.473, 8.297, 1.358], [0.521, 2.004, 10.643], [5.274, 7.043, 5.955], [9.389, 9.733, 7.655], [6.096, 10.174, 0.628], [1.211, 4.895, 5.375], [9.527, 0.149, 0.299], [8.678, 6.548, 3.555], [1.852, 5.478, 7.922], [1.843, 3.023, 7.088], [9.886, 3.805, 0.803], [3.717, 4.792, 6.22], [6.331, 6.301, 2.326]], "Si": [[8.996, 7.988, 0.712], [6.613, 6.068, 8.638], [0.895, 3.888, 4.115], [5.166, 5.434, 5.985], [4.918, 7.034, 2.544], [4.898, 10.033, 10.518], [6.487, 3.588, 3.779], [9.468, 3.447, 2.329], [5.137, 10.705, 7.65], [6.631, 9.549, 2.018], [9.195, 2.093, 8.214], [10.749, 3.432, 10.461], [0.91, 1.931, 6.354], [2.01, 5.451, 9.53], [0.116, 0.457, 10.791], [4.696, 5.289, 10.837], [4.277, 9.9, 3.699], [6.853, 0.574, 4.16], [6.551, 3.284, 1.314], [6.43, 8.054, 6.541], [0.186, 8.712, 5.117], [8.023, 4.564, 7.229], [8.814, 6.785, 5.18], [2.573, 10.417, 1.287], [2.167, 4.574, 6.641], [0.856, 8.039, 2.189], [7.904, 5.962, 2.303]]}}, "structure_relaxed_by_dft": {"cubic_cell_side_angstrom": 10.944, "positions_angstrom": {"Al": [[9.175, 10.154, 9.394], [6.965, 1.761, 6.36], [2.608, 9.929, 6.302], [2.725, 5.582, 2.586], [3.096, 7.632, 0.144], [8.596, 9.709, 6.037], [0.019, 10.443, 7.266], [8.418, 0.865, 1.529]], "N": [[3.979, 6.266, 1.136], [5.224, 8.723, 2.771], [7.457, 10.815, 2.767], [6.886, 2.219, 4.577], [8.031, 2.885, 7.267], [7.801, 8.14, 5.569], [7.772, 4.155, 2.449], [8.564, 5.364, 5.963]], "O": [[8.863, 8.628, 10.207], [2.207, 8.724, 1.319], [5.583, 10.629, 9.2], [10.201, 10.025, 5.333], [1.479, 0.409, 6.462], [5.471, 3.194, 2.548], [3.566, 10.836, 0.109], [5.705, 4.073, 0.198], [3.576, 10.28, 7.641], [5.904, 9.549, 6.778], [5.639, 6.186, 9.87], [0.107, 10.597, 9.311], [3.392, 9.34, 4.907], [3.431, 4.77, 9.916], [10.451, 1.486, 7.194], [5.324, 0.025, 4.274], [0.852, 4.59, 10.194], [10.344, 7.334, 5.296], [2.128, 4.023, 3.066], [8.648, 6.348, 0.901], [9.425, 1.87, 2.529], [0.87, 8.758, 3.634], [6.764, 7.531, 8.033], [5.904, 4.745, 4.722], [1.302, 6.504, 2.237], [4.359, 8.531, 10.392], [9.844, 3.241, 9.105], [0.726, 2.393, 4.814], [7.291, 1.999, 0.771], [5.516, 1.191, 7.081], [1.937, 6.968, 10.039], [6.084, 5.034, 7.343], [1.129, 8.949, 6.478], [8.002, 5.246, 8.747], [3.236, 10.697, 2.712], [1.09, 10.93, 1.028], [10.419, 4.183, 3.378], [7.67, 0.199, 5.608], [8.547, 0.811, 8.906], [7.805, 8.493, 1.688], [3.882, 6.415, 3.631], [10.455, 8.282, 1.362], [0.518, 2.005, 10.621], [5.259, 7.038, 5.953], [9.369, 9.708, 7.643], [6.099, 10.164, 0.638], [1.208, 4.892, 5.349], [9.51, 0.14, 0.29], [8.669, 6.535, 3.54], [1.834, 5.502, 7.89], [1.822, 3.028, 7.083], [9.863, 3.8, 0.794], [3.712, 4.779, 6.215], [6.317, 6.285, 2.315]], "Si": [[8.984, 7.962, 0.707], [6.619, 6.069, 8.632], [0.897, 3.873, 4.095], [5.157, 5.429, 5.977], [4.906, 7.019, 2.539], [4.904, 10.024, 10.509], [6.482, 3.583, 3.778], [9.452, 3.439, 2.322], [5.122, 10.693, 7.649], [6.627, 9.527, 2.027], [9.166, 2.089, 8.199], [10.73, 3.437, 10.434], [0.902, 1.923, 6.345], [1.994, 5.47, 9.498], [0.118, 0.457, 10.77], [4.684, 5.281, 10.81], [4.274, 9.885, 3.705], [6.859, 0.571, 4.157], [6.532, 3.27, 1.302], [6.42, 8.052, 6.525], [0.192, 8.699, 5.114], [8.015, 4.558, 7.222], [8.798, 6.774, 5.168], [2.571, 10.407, 1.294], [2.155, 4.577, 6.625], [0.859, 8.018, 2.188], [7.89, 5.947, 2.294]]}}, "run_times": ["melt and quench on the learned potential PET-MAD-S 1.6 (with VASP's single points, to correct its pressure), 6 runs (97 to 102 atoms): 6,839 to 7,556 s each on 4 vCPUs (AMD EPYC).", "r²SCAN+rVV10 relaxation in VASP, 6 runs (97 to 102 atoms): 289 to 490 s each on 16 vCPUs (AMD EPYC).", "r²SCAN response to a field in VASP, 4 runs (97 to 102 atoms): 682 to 2,407 s each on 16 vCPUs (AMD EPYC, Intel Xeon).", "r²SCAN response to a field in VASP (again, by damped steps, as the Born charges had missed their sum rule), 2 runs (97 to 102 atoms): 2,057 to 2,524 s each on 16 vCPUs (AMD EPYC).", "r²SCAN+rVV10 force constants in VASP, 4 runs (97 to 102 atoms): 341 to 771 s each on 16 vCPUs (AMD EPYC, Intel Xeon).", "r²SCAN+rVV10 elastic constants in VASP, 6 runs (97 to 102 atoms): 564 to 1,112 s each on 16 vCPUs (AMD EPYC, Intel Xeon).", "HSE06 levels in VASP, 4 runs (97 to 102 atoms): 85 to 241 s each on 16 vCPUs (AMD EPYC, Intel Xeon).", "r²SCAN optical spectrum in VASP, 4 runs (97 to 102 atoms): 500 to 699 s each on 16 vCPUs (AMD EPYC)."]}